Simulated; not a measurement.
{"formula": "Hf2Mn3Al", "space_group": "P6_3/mmc", "property": "orbital make-up of the electronic states", "method": {"name": "r²SCAN, with Löwdin's projections of the states", "program": "our DFT code", "known_error": "In our tests on 61 crystals, our DFT code and VASP agreed within 0.05 eV on a centre and 1 point on a share nine times in ten, but another choice of orbitals often changes a share by 10 to 60% of itself, and typically moves a centre by 0.1 eV, or by 0.3 for an early metal's d and 0.7 for a metal's p."}, "notes": ["Our DFT code projects the states on free atoms' orbitals, made orthogonal by Löwdin's method, and our own script averages over energy, so counts and shares are approximate.", "A shell's centre is the mean energy of the middle 80% of its filled states, over all its element's atoms, and its marks are the means around their 10% and 90% points. Its count includes its share of the bonds, so a formally empty shell has one too.", "Energies are from the Fermi level, and states are counted down to −12 eV, or −17 for Hf 5d and Al 3p. A shell may have gaps between its marks, so its centre is a mean and needn't be a level. Weight in a distant band can pull a mark far out, and the centre too.", "Densities of states are of both spins, and are converged to about 5%, except beside narrow peaks and in dips. Those at the Fermi level are averaged over about 0.1 eV, so beside a steep edge they take in its tail.", "The rest of the states lies in shells that aren't named, such as most elements' outer s, or in no orbital, as between the atoms. Most metals' empty p shells aren't projected on, so their neighbours' counts and shares take in part of that weight.", "These states are calculated without spin–orbit coupling, which would split Hf 5d.", "The remaining notes are on the crystal's structure and ground state.", "r²SCAN can give a metal moments that are too large, or that the real one lacks, and can choose the wrong order.", "r²SCAN's large moments on Mn made several metals' volumes over 5% too large in our tests."], "caution": "The crystal's structure or ground state is in some doubt; see the notes after the results.", "values": {"filled_shells": {"Hf 5d": {"electrons_per_atom": 3.2, "centre_eV": -1.79, "lower_mark_eV": -4.4, "upper_mark_eV": -0.3}, "Mn 3d": {"electrons_per_atom": 5.6, "centre_eV": -2.73, "lower_mark_eV": -4.0, "upper_mark_eV": -0.8}, "Al 3p": {"electrons_per_atom": 2.7, "centre_eV": -2.88, "lower_mark_eV": -5.4, "upper_mark_eV": -0.7}}, "states_at_the_fermi_level_per_eV_per_atom": 0.65, "mean_states_per_eV_per_atom_in_ranges_from_the_fermi_level": {"−1.5 to 0 eV": 0.91, "−0.3 to 0 eV": 0.98, "0 to 0.3 eV": 0.6, "0 to 1.5 eV": 0.93}, "shares_at_the_fermi_level_percent": {"Hf 5d": 41, "Mn 3d": 38, "Al 3p": 5, "the rest": 15}, "states_at_the_fermi_level_per_eV_per_atom_of_its_element": {"Hf 5d": 0.81, "Mn 3d": 0.5, "Al 3p": 0.21}}, "structure": {"cell": {"a": 5.18, "c": 8.391}, "sites": [["Hf", "4f", "1/3", "2/3", 0.067], ["Mn", "6h", 0.8281, 0.6562, 0.25], ["Al", "2a", 0, 0, 0]], "relaxed_in": "r²SCAN", "starting_structure": "a calculated one from the Open Quantum Materials Database"}, "ground_state": {"method": "r²SCAN", "program": "our DFT code", "energy_above_hull_meV_per_atom": 2, "magnetic_order": "antiferromagnetic"}, "notes_on_the_results": {"notes": ["Within 1.5 eV of the Fermi level the density of states, per eV and atom and averaged over about 0.1 eV, is highest (1.39) at +1.00 eV. Within 1.5 eV of the Fermi level it is lowest (0.49) at −1.25 eV.", "The remaining notes are on the crystal's structure and ground state.", "A non-collinear magnetic order, of which none was calculated, is likely to be lower.", "In its magnetic order, a distortion strains the crystal by up to 1.9% and shifts atoms by up to 0.03 Å, which is averaged out in the structure that is given."]}, "run_times": {"this_property": ["Our DFT code, r²SCAN single point with density of states (12 atoms, 320 k-points, 1,800-point k-mesh for the density of states, spin-polarised): 3.0 min on 16 vCPUs (AMD EPYC)."]}}